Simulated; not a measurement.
{"formula": "Ca12Cu6In", "space_group": "Im-3", "property": "orbital make-up of the electronic states", "method": {"name": "r²SCAN, with Löwdin's projections of the states", "program": "our DFT code", "known_error": "In our tests on 61 crystals, our DFT code and VASP agreed within 0.05 eV on a centre and 1 point on a share nine times in ten, but another choice of orbitals often changes a share by 10 to 60% of itself, and typically moves a centre by 0.1 eV, or by 0.3 for an early metal's d and 0.7 for a metal's p."}, "notes": ["Our DFT code projects the states on free atoms' orbitals, made orthogonal by Löwdin's method, and our own script averages over energy, so counts and shares are approximate.", "A shell's centre is the mean energy of the middle 80% of its filled states, over all its element's atoms, and its marks are the means around their 10% and 90% points. Its count includes its share of the bonds, so a formally empty shell has one too.", "Energies are from the Fermi level, and states are counted down to −12 eV, or −17 for In 5s and In 5p. A shell may have gaps between its marks, so its centre is a mean and needn't be a level. Weight in a distant band can pull a mark far out, and the centre too.", "Densities of states are of both spins, and are converged to about 5%, except beside narrow peaks and in dips. Those at the Fermi level are averaged over about 0.1 eV, so beside a steep edge they take in its tail.", "The rest of the states lies in shells that aren't named, such as most elements' outer s, or in no orbital, as between the atoms. Most metals' empty p shells aren't projected on, so their neighbours' counts and shares take in part of that weight.", "The empty d shell of Ca is projected on for the shares, and not for the counts.", "The d shell of Ca is wide enough to take in part of the neighbours' states, so its weight at the Fermi level can be too high.", "These states are calculated without spin–orbit coupling, which would split In 5p."], "structure": {"cell": {"a": 10.278}, "sites": [["Ca", "24g", 0, 0.183, 0.2989], ["Cu", "12e", 0.1155, 0, 0.5], ["In", "2a", 0, 0, 0]], "relaxed_in": "r²SCAN", "starting_structure": "a calculated one from the Alexandria database"}, "values": {"filled_shells": {"Cu 3d": {"electrons_per_atom": 9.9, "centre_eV": -3.03, "lower_mark_eV": -3.5, "upper_mark_eV": -2.5}, "In 5s": {"electrons_per_atom": 1.7, "centre_eV": -4.97, "lower_mark_eV": -5.7, "upper_mark_eV": -2.2}, "In 5p": {"electrons_per_atom": 3.8, "centre_eV": -1.01, "lower_mark_eV": -2.2, "upper_mark_eV": -0.2}}, "states_at_the_fermi_level_per_eV_per_atom": 0.76, "mean_states_per_eV_per_atom_in_ranges_from_the_fermi_level": {"−1.5 to 0 eV": 0.49, "−0.3 to 0 eV": 0.66, "0 to 0.3 eV": 0.86, "0 to 1.5 eV": 0.73}, "shares_at_the_fermi_level_percent": {"Ca 3d": 51, "In 5p": 8, "Cu 3d": 2, "the rest": 39}, "states_at_the_fermi_level_per_eV_per_atom_of_its_element": {"Ca 3d": 0.61, "Cu 3d": 0.051, "In 5s": 0.006, "In 5p": 1.17}}, "ground_state": {"method": "r²SCAN", "program": "our DFT code", "energy_above_hull_meV_per_atom": 43, "magnetic_order": "none"}, "notes_on_the_results": {"notes": ["Within 1.5 eV of the Fermi level the density of states, per eV and atom and averaged over about 0.1 eV, is highest (1.05) at the upper end of that range. Within 1.5 eV of the Fermi level it is lowest (0.24) at −1.20 eV."]}, "run_times": {"this_property": ["Our DFT code, r²SCAN single point with density of states, 2 runs (19 atoms, 5×5×5 k-mesh, 9×9×9 k-mesh for the density of states): 45 s each on 16 vCPUs (Intel Xeon).", "Of these, the runs added for the analysis of the shells (methods run: r²SCAN) used 12 vCPU-minutes.", "Of these, the runs added for the analysis of the Fermi level (methods run: r²SCAN) used 12 vCPU-minutes.", "A calculation may also rest on runs that weren't added for it."]}}